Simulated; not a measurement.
{"formula": "CdMn2Br6", "space_group": "P-31m", "property": "magnetic ground state among collinear orders", "method": {"name": "r²SCAN+U+rVV10 (U = 1.7 eV on Mn)", "program": "dft", "known_error": "On oxides and halides with a U in our tests, it told rightly whether a magnet has a net moment or is an antiferromagnet in 158 of 184, missed measured ordered moments by 0.3 μB on average, and gave an order to 10 of 11 that really have none. Its competing phases and elements may have used any of our builds. Put on one zero, their energies agreed within 0.13 meV per atom in nine of ten, but about one magnetic run in fifty ended in another state."}, "notes": ["The moments are spins alone, and a site's is that within a sphere whose radius is about 0.4 of its atom's shortest bond.", "In our tests on five chlorides and bromides, the gap in r²SCAN with a U was up to 1.5 eV too narrow."], "caution": "Some of these results are doubtful; see the notes after them.", "values": {"magnetic_order": "antiferromagnetic", "kind_of_order_is_decided_in_this_method": true, "net_moment_μB_per_formula_unit": 0.0, "site_moments_μB": {"Mn": [4.57, -4.57], "Br": [0.04, -0.04]}, "list_of_orders": [{"order": "the ground state's order (spins opposed in none of the Mn–Mn pairs at 3.90 Å and all at 6.26 Å)", "energy_meV_per_magnetic_atom": -0.7}, {"order": "parallel spins", "energy_meV_per_magnetic_atom": 0}, {"order": "spins opposed in 1/3 of the Mn–Mn pairs at 3.90 Å and none at 6.26 Å", "energy_meV_per_magnetic_atom": 0.1}, {"order": "spins opposed in 1/3 of the Mn–Mn pairs at 3.90 Å and all at 6.26 Å", "energy_meV_per_magnetic_atom": 0.1}, {"order": "spins opposed in all of the Mn–Mn pairs at 3.90 Å and all at 6.26 Å", "energy_meV_per_magnetic_atom": 2.4}]}, "structure": {"cell": {"a": 6.758, "c": 6.264}, "sites": [["Cd", "1a", 0, 0, 0], ["Mn", "2c", "1/3", "2/3", 0], ["Br", "6k", 0.3418, 0, 0.2449]], "relaxed_in": "r²SCAN+U+rVV10 (U = 1.7 eV on Mn)", "starting_structure": "a calculated one, made by putting other elements into a structure from the Materials Project or the Crystallography Open Database and relaxing it with the learned potential PET-OMat"}, "ground_state": {"method": "r²SCAN+U+rVV10", "program": "dft", "energy_above_hull_meV_per_atom": 2}, "notes_on_the_results": {"notes": ["By their coarse meshes of k-points, the list's energies can be several meV off.", "Spins are parallel out to 3.90 Å, and opposed in all of the Mn–Mn pairs at 6.26 Å and in none at 6.76 Å. The spins form alternating (001) layers, 6.3 Å apart.", "This is the lowest state found from 14 collinear starts. The list's distances and energies, per Mn, are from rougher runs with fewer k-points, on the structure relaxed from parallel spins. With the full k-points, and relaxed only where that promised a gain, this state lies 0.7 meV per Mn below parallel spins. Relaxing this order promised next to no gain, so its structure is the one to which the parallel start relaxed. The list leaves out further states, from +1.6 up."]}}